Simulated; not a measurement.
{"material": "amorphous SiO₂/largely crystalline HfO₂ with an oxide layer of 75% La and 25% Lu", "family": "dipole layers between amorphous silica and largely crystalline hafnia", "design": {"dopant": "Lu", "codopant": "La", "share": 75}, "added_cations_1e14_per_cm2": {"La": 5.44, "Lu": 1.81}, "method": "Learned potentials made this structure. NEP89 quenched the two films, and PET-MAD relaxed them, and then, with every mass set to 25 u, melted the middle of the stack at 5000 K, held it at 3200 K for 4.5 ps, cooled it to 1400 K in 9 ps and then to 100 K, and relaxed it. r²SCAN at 500 eV (PAW, Γ point, dipole correction) then relaxed it for up to 12 steps, towards 0.12 eV/Å. Atoms tagged 0 stayed where the potentials put them, and those tagged 2 moved as one body. The undoped stacks' and crystalline oxides' values were calculated beforehand in the DFT code, with the same PAW files. A threshold shift is the vacuum step of a blank, which is the same stack with a layer of HfO₂, less this stack's.", "check_against_measurements": "This method missed its check: for six elements, differences between mean shifts were 0.32 V off, where 0.25 was allowed and predicting no change gives 0.44. That supports a large change's direction, and not its size. The other quantities are unchecked. No measured shift was compared for Lu.", "limits": "There is no silicon channel, gate metal or fixed charge, and the layer was put at the interface by hand. The potentials have no explicit long-range electrostatics. PET-MAD's energies favour large dipoles more than r²SCAN's do, so it probably exaggerates differences between layers. The slab's free faces can set its gap. The melt's height is fixed by an assumed volume for each oxide, which the added thickness mostly repeats.", "note": "This is one small glass. Its step scatters from glass to glass by 0.6 to 1.2 V, depending on the layer, so only the mean of many is a prediction. A state's shares are as the DFT code divides it among the atoms, and another division would give other shares.", "zero_of_the_shifts": "The blank only adds HfO₂ to HfO₂, which should shift nothing, yet its vacuum step lies 0.26 ± 0.05 V from that of the stack with no layer, for an unknown cause. So the zero of these shifts is unsure by about that much, and those from the blank were mostly more negative than the measured ones.", "threshold_shift_of_all_cells_V": {"mean": -0.518, "standard_error": 0.065, "cells": 128, "mean_from_the_stack_with_no_layer": -0.254}, "r2SCAN": {"vacuum_step_hafnia_less_silica_eV": -0.422, "slab_gap_eV": 4.189, "highest_filled_state_shares": {"O": 0.95, "Si": 0.0, "Hf": 0.04, "La": 0.0, "Lu": 0.0}, "lowest_empty_state_shares": {"O": 0.65, "Si": 0.28, "Hf": 0.0, "La": 0.05, "Lu": 0.02}, "threshold_shift_V": -1.274, "largest_force_left_eV_per_angstrom": 0.11, "dopants": {"La": {"effective_coordination_number": 5.11, "oxygen_bond_angstrom": 2.389, "share_of_its_oxygens_on_Si": 0.44, "share_of_its_oxygens_on_Hf": 0.6}, "Lu": {"effective_coordination_number": 4.93, "oxygen_bond_angstrom": 2.177, "share_of_its_oxygens_on_Si": 0.6, "share_of_its_oxygens_on_Hf": 0.4}}, "Si_O_Si_bridges": 40, "oxygens_on_one_Si": 16, "O_O_bonds": 0}, "structure_from_the_learned_potentials": {"cell_angstrom": [10.5, 10.5, 29.0], "elements": "O O O O O Si Si O O O O O O O Si O O Si O O O Si Si Si Si O O Si O O O Si O Si O O O O O O O Si O O O Si O Si O O Si Si O O Si O Si O O Si Si O O O Si O Si O O Si O Si O O O O Hf Hf O Hf Hf O O O O O O O O Hf O O Hf Hf O Hf O Hf Hf O O O Hf O Hf Hf O Hf O Hf O O O O Hf O Hf Hf O Hf O Hf O Hf O O O O O O O O O O O O O O O Hf Hf Hf O O La Lu O O O O O La La La O O O O O La Lu O La O", "tags": "00010000110000011110000101110100111110010010011010111110110100111001111021121221221111122221212221111121122211212212122211121112221211222121211211111111111111111111", "positions_angstrom": [[8.595, 2.858, 5.037], [7.49, 2.323, 7.347], [4.572, 2.184, 7.631], [2.065, 5.603, 12.652], [8.938, 7.068, 8.288], [7.246, 3.088, 5.938], [4.482, 1.883, 6.042], [7.182, 4.684, 6.22], [8.762, 9.71, 16.269], [4.049, 8.225, 10.154], [0.291, 10.341, 7.701], [3.583, 8.041, 5.585], [9.866, 8.601, 5.995], [5.073, 6.066, 6.149], [10.054, 2.414, 5.639], [0.632, 5.685, 9.116], [10.302, 4.579, 18.166], [4.522, 1.757, 9.193], [4.428, 0.181, 9.459], [5.875, 2.416, 5.358], [7.478, 7.368, 6.186], [3.532, 6.531, 6.189], [8.811, 2.454, 8.269], [3.1, 6.513, 13.468], [6.568, 6.095, 6.723], [8.921, 4.064, 8.809], [1.97, 9.717, 10.207], [5.805, 3.394, 11.318], [2.935, 6.519, 7.709], [2.971, 4.925, 10.023], [10.207, 0.818, 5.301], [3.209, 9.513, 6.172], [6.248, 4.797, 10.633], [0.588, 9.687, 11.096], [1.567, 3.13, 11.613], [6.659, 2.875, 12.567], [8.993, 1.18, 9.214], [2.65, 5.409, 5.375], [6.499, 6.269, 8.344], [5.767, 2.342, 10.056], [4.184, 0.282, 5.797], [2.167, 3.931, 5.916], [9.89, 2.937, 12.858], [8.343, 9.506, 7.814], [10.048, 2.59, 7.249], [6.872, 6.132, 9.982], [3.15, 2.379, 9.776], [9.527, 10.202, 8.711], [8.542, 5.973, 10.336], [0.786, 3.398, 5.213], [2.946, 3.519, 10.903], [0.665, 2.038, 12.451], [9.907, 9.349, 10.0], [0.312, 0.722, 11.562], [7.09, 4.594, 16.428], [2.064, 4.099, 7.55], [3.354, 9.468, 9.392], [3.699, 5.716, 14.789], [1.741, 9.798, 5.577], [9.477, 5.625, 8.985], [8.673, 8.107, 7.019], [3.147, 9.31, 7.775], [1.438, 1.432, 13.73], [0.414, 8.556, 12.227], [5.003, 8.071, 11.498], [3.262, 2.797, 5.511], [2.335, 5.307, 8.621], [6.372, 7.403, 10.832], [4.248, 3.532, 11.866], [8.534, 0.8, 16.15], [4.333, 6.961, 12.49], [0.245, 10.005, 6.111], [3.984, 2.776, 23.897], [5.138, 2.75, 20.284], [7.627, 4.532, 18.026], [1.543, 2.775, 23.957], [9.02, 0.99, 19.787], [2.692, 4.524, 23.531], [9.192, 8.024, 21.943], [1.143, 9.841, 18.533], [0.104, 6.274, 22.433], [9.233, 9.779, 23.893], [5.093, 6.28, 20.298], [2.391, 1.18, 18.084], [1.416, 9.855, 16.342], [5.031, 9.766, 20.248], [6.155, 3.259, 16.352], [9.232, 2.779, 23.895], [6.791, 2.776, 23.95], [2.691, 1.024, 23.53], [6.472, 1.027, 22.132], [10.333, 6.238, 20.224], [7.938, 4.526, 23.524], [3.685, 4.576, 19.894], [1.543, 9.773, 23.956], [0.106, 2.776, 22.427], [9.195, 1.033, 21.939], [1.188, 2.831, 18.606], [3.805, 1.024, 19.784], [1.026, 6.46, 16.518], [2.578, 6.338, 20.074], [7.666, 7.723, 18.184], [2.691, 8.023, 23.533], [7.807, 6.157, 20.084], [1.138, 6.378, 18.595], [5.354, 6.277, 22.423], [6.468, 4.527, 22.133], [7.939, 8.025, 23.525], [3.549, 1.719, 15.351], [6.325, 2.727, 18.526], [3.944, 1.027, 21.945], [2.373, 7.818, 14.17], [6.792, 6.277, 23.948], [3.985, 9.779, 23.902], [8.924, 8.044, 19.77], [3.943, 8.03, 21.946], [3.759, 8.103, 19.855], [7.941, 1.027, 23.522], [1.22, 1.025, 22.141], [0.107, 9.774, 22.426], [5.045, 4.443, 18.388], [8.996, 4.527, 19.802], [2.55, 9.865, 19.969], [5.354, 2.776, 22.424], [7.859, 1.322, 17.617], [2.602, 2.791, 20.057], [10.382, 2.881, 20.248], [1.218, 4.527, 22.145], [1.545, 6.274, 23.963], [3.987, 6.277, 23.899], [10.364, 9.811, 20.275], [6.792, 9.777, 23.951], [1.37, 3.168, 16.385], [2.4, 8.077, 18.235], [9.189, 4.532, 21.94], [3.941, 4.53, 21.943], [9.233, 6.276, 23.904], [7.85, 2.727, 19.881], [1.22, 8.021, 22.144], [1.633, 1.283, 15.683], [5.353, 9.777, 22.427], [6.344, 6.274, 18.619], [10.382, 8.114, 18.352], [6.47, 8.027, 22.134], [3.822, 3.911, 16.198], [8.196, 2.735, 14.002], [7.896, 9.856, 19.697], [10.022, 6.222, 14.265], [7.351, 1.02, 14.98], [5.081, 9.463, 15.736], [9.763, 1.676, 15.553], [0.026, 8.27, 15.228], [5.187, 0.418, 14.078], [3.597, 7.84, 16.161], [5.141, 1.161, 18.243], [10.437, 1.08, 18.35], [8.328, 4.379, 15.419], [6.22, 5.936, 16.46], [5.253, 9.422, 12.326], [6.473, 9.66, 17.719], [10.455, 4.769, 15.894], [2.4, 4.605, 18.249], [0.038, 6.222, 12.127], [4.975, 7.785, 18.222]]}, "structure_after_r2SCAN": {"cell_angstrom": [10.5, 10.5, 29.0], "elements": "O O O O O Si Si O O O O O O O Si O O Si O O O Si Si Si Si O O Si O O O Si O Si O O O O O O O Si O O O Si O Si O O Si Si O O Si O Si O O Si Si O O O Si O Si O O Si O Si O O O O Hf Hf O Hf Hf O O O O O O O O Hf O O Hf Hf O Hf O Hf Hf O O O Hf O Hf Hf O Hf O Hf O O O O Hf O Hf Hf O Hf O Hf O Hf O O O O O O O O O O O O O O O Hf Hf Hf O O La Lu O O O O O La La La O O O O O La Lu O La O", "tags": "00010000110000011110000101110100111110010010011010111110110100111001111021121221221111122221212221111121122211212212122211121112221211222121211211111111111111111111", "positions_angstrom": [[8.595, 2.858, 5.037], [7.49, 2.323, 7.347], [4.572, 2.184, 7.631], [2.342, 6.017, 12.375], [8.938, 7.068, 8.288], [7.246, 3.088, 5.938], [4.482, 1.883, 6.042], [7.182, 4.684, 6.22], [9.436, 10.27, 16.033], [4.194, 8.293, 10.085], [0.291, 10.341, 7.701], [3.583, 8.041, 5.585], [9.866, 8.601, 5.995], [5.073, 6.066, 6.149], [10.054, 2.414, 5.639], [0.665, 5.684, 9.116], [10.876, 5.06, 17.857], [4.579, 1.815, 9.2], [4.55, 0.232, 9.399], [5.875, 2.416, 5.358], [7.478, 7.368, 6.186], [3.532, 6.531, 6.189], [8.811, 2.454, 8.269], [3.434, 6.776, 13.264], [6.568, 6.095, 6.723], [8.928, 4.07, 8.791], [2.102, 9.809, 10.177], [5.859, 3.524, 11.298], [2.935, 6.519, 7.709], [3.142, 4.97, 9.927], [10.207, 0.818, 5.301], [3.209, 9.513, 6.172], [6.293, 4.95, 10.677], [0.715, 9.943, 11.025], [1.596, 3.455, 11.515], [6.707, 2.983, 12.542], [8.965, 1.169, 9.198], [2.65, 5.409, 5.375], [6.499, 6.269, 8.344], [5.818, 2.478, 10.025], [4.184, 0.282, 5.797], [2.167, 3.931, 5.916], [9.846, 3.12, 12.535], [8.343, 9.506, 7.814], [10.048, 2.59, 7.249], [6.97, 6.217, 9.953], [3.207, 2.386, 9.839], [9.527, 10.202, 8.711], [8.624, 5.978, 10.335], [0.786, 3.398, 5.213], [3.037, 3.626, 10.866], [0.669, 2.288, 12.215], [10.014, 9.398, 10.01], [0.426, 1.021, 11.222], [7.585, 5.213, 16.066], [2.064, 4.099, 7.55], [3.465, 9.53, 9.357], [3.993, 5.883, 14.535], [1.741, 9.798, 5.577], [9.505, 5.612, 8.978], [8.673, 8.107, 7.019], [3.147, 9.31, 7.775], [1.477, 1.637, 13.449], [0.593, 8.978, 12.299], [5.267, 8.257, 11.345], [3.262, 2.797, 5.511], [2.335, 5.307, 8.621], [6.621, 7.611, 10.654], [4.312, 3.64, 11.854], [9.048, 1.313, 15.926], [4.761, 7.113, 12.373], [0.245, 10.005, 6.111], [4.617, 3.316, 23.537], [5.774, 3.275, 19.934], [8.186, 5.102, 17.634], [2.176, 3.316, 23.598], [9.621, 1.53, 19.43], [3.325, 5.065, 23.172], [9.825, 8.565, 21.583], [1.743, 10.351, 18.18], [0.737, 6.814, 22.073], [9.866, 10.32, 23.533], [5.716, 6.796, 19.957], [2.991, 1.713, 17.774], [1.901, 10.378, 16.052], [5.654, 10.322, 19.846], [6.759, 3.811, 15.896], [9.865, 3.319, 23.536], [7.424, 3.317, 23.59], [3.324, 1.565, 23.171], [7.105, 1.567, 21.772], [10.953, 6.764, 19.883], [8.571, 5.066, 23.164], [4.295, 5.109, 19.54], [2.176, 10.313, 23.596], [0.738, 3.317, 22.067], [9.828, 1.573, 21.58], [1.783, 3.346, 18.299], [4.403, 1.562, 19.42], [1.547, 6.889, 16.215], [3.198, 6.865, 19.721], [8.252, 8.27, 17.853], [3.324, 8.564, 23.173], [8.421, 6.691, 19.748], [1.734, 6.895, 18.252], [5.986, 6.817, 22.063], [7.101, 5.067, 21.773], [8.572, 8.566, 23.165], [3.874, 2.054, 14.871], [6.938, 3.284, 18.21], [4.577, 1.567, 21.586], [2.905, 8.156, 13.97], [7.425, 6.818, 23.589], [4.618, 10.319, 23.543], [9.527, 8.594, 19.421], [4.576, 8.571, 21.586], [4.341, 8.644, 19.508], [8.574, 1.567, 23.163], [1.853, 1.566, 21.782], [0.74, 10.314, 22.066], [5.644, 4.957, 18.028], [9.6, 5.067, 19.479], [3.163, 10.383, 19.613], [5.987, 3.317, 22.064], [8.414, 1.839, 17.403], [3.223, 3.325, 19.731], [10.994, 3.391, 19.914], [1.851, 5.068, 21.786], [2.178, 6.814, 23.604], [4.62, 6.817, 23.54], [10.979, 10.36, 19.911], [7.425, 10.318, 23.591], [1.901, 3.621, 16.069], [3.007, 8.577, 17.86], [9.822, 5.073, 21.581], [4.574, 5.071, 21.583], [9.866, 6.816, 23.544], [8.464, 3.302, 19.554], [1.853, 8.561, 21.784], [1.97, 1.738, 15.343], [5.986, 10.318, 22.067], [6.952, 6.821, 18.309], [10.988, 8.63, 18.019], [7.102, 8.568, 21.774], [4.327, 4.12, 15.916], [8.339, 3.206, 13.932], [8.508, 10.388, 19.381], [10.508, 6.656, 14.024], [7.751, 1.377, 14.864], [5.598, 9.813, 15.468], [10.1, 2.391, 15.331], [0.591, 8.73, 14.96], [5.605, 0.712, 13.77], [4.326, 8.023, 15.87], [5.686, 1.785, 17.83], [11.03, 1.614, 17.971], [8.8, 5.043, 15.035], [6.68, 6.535, 16.122], [5.518, 9.651, 12.078], [6.995, 10.205, 17.426], [10.948, 5.197, 15.623], [2.993, 5.106, 17.908], [0.272, 6.622, 11.922], [5.579, 8.309, 17.923]]}, "run_times": ["melt and quench of 2 cells with the learned potential PET-MAD, 64 runs (164 atoms): 2,238 to 6,788 s each on 4 vCPUs (AMD EPYC, Intel Xeon).", "r²SCAN relaxation, 128 runs (164 atoms): 142 to 1,430 s each on 16 vCPUs (AMD EPYC, Intel Xeon).", "HSE06 single point, 4 runs (164 atoms): 454 to 847 s each on 16 vCPUs (AMD EPYC, Intel Xeon)."]}